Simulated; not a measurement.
{"formula": "InGa2AlSe6", "space_group": "C2/c", "property": "electric field gradients and quadrupole couplings", "method": {"name": "r²SCAN+rVV10", "program": "dft", "known_error": "In our tests on 74 crystals, 83 quadrupole couplings of various elements lay typically 10% from the measured ones, and within 25% four times in five, though small ones can be far off."}, "notes": ["The gradients are for atoms at rest. Vzz is the tensor's principal value of largest size. A coupling is the size of eQVzz/h, for the isotope's tabulated quadrupole moment Q (Stone, IAEA, INDC(NDS)-0833, 2021). A site's number counts its element's sites in the structure's order.", "Spin–orbit coupling is left out, which can move the gradients at and beside In. In our tests it moved some heavy elements' by next to nothing, and Bi's in Bi₂Se₃ by over half."], "caution": "Some of these results are doubtful; see the notes after them.", "values": {"sites": {"In": {"Vzz_1e21_V_per_m2": -7.57, "asymmetry": 0.01, "isotope": "115In", "quadrupole_coupling_size_MHz": 141, "highest_NQR_line_MHz": 23.6}, "Ga": {"Vzz_1e21_V_per_m2": 2.46, "asymmetry": 0.93, "isotope": "69Ga", "quadrupole_coupling_size_MHz": 10.2, "highest_NQR_line_MHz": 5.78}, "Al": {"Vzz_1e21_V_per_m2": 0.73, "asymmetry": 1.0, "isotope": "27Al", "quadrupole_coupling_size_MHz": 2.59, "highest_NQR_line_MHz": 0.685}, "Se1": {"Vzz_1e21_V_per_m2": 12.9, "asymmetry": 0.29}, "Se2": {"Vzz_1e21_V_per_m2": -22.2, "asymmetry": 0.7}, "Se3": {"Vzz_1e21_V_per_m2": -35.8, "asymmetry": 0.15}}}, "structure": {"cell": {"a": 12.575, "b": 11.524, "c": 6.67, "beta": 102.33}, "sites": [["In", "4e", 0, 0.2362, 0.25], ["Ga", "8f", 0.19, 0.0931, 0.7989], ["Al", "4e", 0, 0.6001, 0.25], ["Se", "8f", 0.1093, 0.4219, 0.1161], ["Se", "8f", 0.132, 0.2696, 0.6188], ["Se", "8f", 0.1292, 0.0788, 0.1113]], "relaxed_in": "r²SCAN+rVV10", "starting_structure": "a calculated one from the Alexandria database"}, "ground_state": {"method": "r²SCAN+rVV10", "program": "dft", "energy_above_hull_meV_per_atom": 68, "magnetic_order": "none"}, "notes_on_the_results": {"notes": ["By Löwdin's projections, Al's p orbital along the axis of Vzz holds 0.56 electrons, and the two across it 0.58 each on average. These counts move charge from anions to cations, so they compare only between sites with like neighbours, and to about 0.03 electron. In our tests an imbalance of under 0.2 electron followed the gradient poorly.", "Where the asymmetry is near 1, Vzz's sign and axis say little.", "The remaining notes are on the crystal's structure and ground state.", "The crystal's relaxation moved far from the starting structure.", "At its size, the gap in r²SCAN+rVV10 is typically 20 to 40% too narrow, by our tests, and can be under half the real one."]}, "run_times": {"this_property": ["r²SCAN+rVV10 single point with electric field gradients (20 atoms, 90 k-points): 12 s on 16 vCPUs (AMD EPYC).", "r²SCAN+rVV10 single point (20 atoms, 90 k-points): 22 s on 16 vCPUs (AMD EPYC).", "Together these used 9.1 vCPU-minutes."]}}